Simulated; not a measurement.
{"formula": "Sr2MgSe3", "space_group": "Pnma", "property": "refractive index and optical absorption", "method": {"name": "r²SCAN+rVV10 by independent particles, moved to HSE06's gap, without excitons, local fields, phonons or spin–orbit coupling", "program": "dft", "known_error": "In our tests on 54 crystals with direct gaps over 1.2 eV, it missed the refractive index measured below the gap by 3% on average, while Abbe numbers were about a quarter too high, and absorption near the edge was often only half the measured."}, "notes": ["The onsets share the error of HSE06's gap. In our tests on 150 semiconductors to which it gave 1 to 4 eV, HSE06 missed the measured gap by 0.3 eV on average, and was up to about 1 eV too narrow in ionic ones.", "The remaining notes are on the crystal's structure and ground state.", "The gap in r²SCAN+rVV10 is typically 20 to 30% too narrow, by our tests."], "caution": "Some of these results are doubtful; see the notes after them.", "values": {"refractive_index_at_long_wavelengths": 2.23, "electronic_permittivity": 4.97, "refractive_index_at_589_nm": 2.33, "refractive_index_at_589_nm_by_polarisation": {"along a": 2.34, "along b": 2.32, "along c": 2.34}, "birefringence_at_long_wavelengths": 0.019, "birefringence_at_589_nm": 0.026, "abbe_number": 16, "onset_of_direct_absorption_at_1_per_μm_eV": 3.54, "onset_above_band_gap_eV": 0.44, "onset_of_direct_absorption_at_10_per_μm_eV": 4.12, "direct_absorption_at_589_nm_per_μm": 0, "efficiency_of_an_ideal_solar_cell_0.5_μm_thick_by_direct_absorption_percent": 1.0}, "structure": {"cell": {"a": 8.917, "b": 4.284, "c": 17.207}, "sites": [["Sr", "4c", 0.0823, 0.25, 0.2161], ["Sr", "4c", 0.2276, 0.25, 0.9564], ["Mg", "4c", 0.1161, 0.25, 0.6293], ["Se", "4c", 0.0272, 0.25, 0.404], ["Se", "4c", 0.1787, 0.25, 0.774], ["Se", "4c", 0.3768, 0.25, 0.5724]], "relaxed_in": "r²SCAN+rVV10", "starting_structure": "a calculated one from the Alexandria database"}, "ground_state": {"method": "r²SCAN+rVV10", "program": "dft", "energy_above_hull_meV_per_atom": 55, "magnetic_order": "none"}, "notes_on_the_results": {"notes": ["Every transition is moved up by 0.46 eV, which makes the least direct gap 3.10 eV, as in HSE06. That is also its band gap.", "The transition across r²SCAN+rVV10's least direct gap, at Γ, is forbidden or nearly so: its Kane energy 2|p|²/m is under 0.01 eV. The first transition at that point whose mean Kane energy is 1 eV or more lies 0.63 eV higher.", "Direct absorption that is under 1 per μm, but can still matter in a thick piece, begins at the least direct gap of 3.10 eV.", "Some polarisation reaches 1 per μm at 3.51 eV, and at 3.70 eV all of them do, a spread of 0.19 eV. By axis, it is first reached at 3.56 eV along a, 3.51 eV along b and 3.70 eV along c.", "Up to 10 eV, the mean ε₂, smoothed by 0.1 eV, has a peak of 9.5 at 6.1 eV.", "Sunlight (AM1.5G) offers 1.3 mA/cm² above the band gap of 3.10 eV, of which a film 500 nm thick on a mirror, with no reflection at its front, absorbs 0.4. With only the radiative loss of a perfect absorber with that gap, a film's efficiency would be 1.0%.", "Spin–orbit coupling, which is left out, narrows the band gap by 0.07 eV, and may move the onsets by as much."]}, "run_times": {"this_property": ["HSE06 single point with band energies (24 atoms, 18 k-points, bands at 4 k-points): 36 s on 32 vCPUs (AMD EPYC).", "r²SCAN+rVV10 single point with independent-particle optics (24 atoms, 30 k-points, 313 bands, k·p interpolation between the k-points): 4.6 min on 4 vCPUs (AMD EPYC).", "r²SCAN+rVV10 single point with independent-particle optics (24 atoms, 30 k-points, 1 k-point for the optics, 91 empty bands): 25 s on 16 vCPUs (AMD EPYC).", "Together these used 44 vCPU-minutes."]}}